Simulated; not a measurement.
{"formula": "UHO", "space_group": "F-43m", "property": "magnetic ground state among collinear orders", "method": {"name": "r²SCAN", "program": "dft", "known_error": "On compounds of Ce, Yb and the actinides in our tests, it told rightly whether a magnet has a net moment or is an antiferromagnet in 29 of 41, and gave moments to 30 of 43 that have no magnetic order. Its competing phases and elements may have used any of our builds. Put on one zero, their energies agreed within 0.13 meV per atom in nine of ten, but about one magnetic run in fifty ended in another state."}, "notes": ["The moments are spins alone, and a site's is that within a sphere whose radius is about 0.4 of its atom's shortest bond.", "The values with spin–orbit coupling rest on a further run, with no atom moved and the spins started along c. All the others leave it out. A small change in an actinide's spin doesn't show that the coupling matters little.", "The polarisation is averaged over about 0.1 eV.", "A partly filled 5f shell has several states in r²SCAN, and a calculation can end in one that is up to 0.1 eV per atom above the lowest, with another gap and another ranking of the magnetic orders. In our tests, r²SCAN's volumes for metals with moments on uranium ran from 4% too small to 7% too large.", "The moments on uranium are the spins alone, without the orbital moment, which opposes the spin and is usually as large or larger. The real moments on uranium, and their order, may be quite different, and in many such metals they vanish.", "Without a U, r²SCAN can turn an insulating oxide or halide with moments into a metal.", "r²SCAN can give a metal moments that are too large, or that the real one lacks, and can choose the wrong order."], "caution": "Some of these results are doubtful; see the notes after them.", "values": {"magnetic_order": "ferromagnetic", "kind_of_order_is_decided_in_this_method": false, "net_moment_μB_per_formula_unit": 3.0, "magnetisation_T": 0.86, "site_moments_μB": {"U": 2.2, "H": 0.05}, "spin_polarisation_at_fermi_level_percent": 100, "whole_band_gap_of_the_insulating_spin_eV": 4.37, "with_spin_orbit": {"sizes_of_spin_moments_μB": {"U": 2.04}, "net_spin_moment_μB_per_formula_unit": 2.85}, "without_it_on_the_same_k_points": {"sizes_of_spin_moments_μB": {"U": 2.2}, "net_spin_moment_μB_per_formula_unit": 3.0}, "list_of_orders_from_another_structure_or_filling": [{"order": "spins opposed in 1/3 of the U–U pairs at 3.87 Å and 1/3 at 5.48 Å", "energy_meV_per_magnetic_atom": -191}, {"order": "spins opposed in half of the U–U pairs at 3.87 Å and all at 5.48 Å", "energy_meV_per_magnetic_atom": -148}, {"order": "parallel spins", "energy_meV_per_magnetic_atom": 0}, {"order": "spins opposed in 2/3 of the U–U pairs at 3.87 Å and none at 5.48 Å", "energy_meV_per_magnetic_atom": 15.3}]}, "structure": {"cell": {"a": 5.463}, "sites": [["U", "4a", 0, 0, 0], ["O", "4c", 0.25, 0.25, 0.25], ["H", "4d", 0.75, 0.75, 0.75]], "relaxed_in": "r²SCAN", "starting_structure": "a calculated one from the Alexandria database"}, "ground_state": {"method": "r²SCAN", "program": "dft", "energy_above_hull_meV_per_atom": 62}, "notes_on_the_results": {"notes": ["Opposed spins lay about as low or lower in the rougher runs, and that order may not have been relaxed in the structure by which parallel spins then gained, so the kind of order isn't decided.", "By their coarse meshes of k-points, the list's energies can be several meV off.", "This is the lowest state found from six collinear starts. The list's distances and energies, per U, are from rougher runs with fewer k-points, on the structure to which parallel spins first relaxed. With the two compared states relaxed and with the full k-points, the best other state lies 54 meV per U higher. The list leaves out further states, from +19.7 up.", "Parallel spins gain 254 meV per U by a distortion that changes the crystal's symmetry, to which an opposed order led. Much of that gain may come from another filling of the f orbitals, and not from the atoms' moves.", "A distortion to a lower symmetry strains the crystal by up to 1.3% and shifts atoms by up to 0.02 Å, which is averaged out in the structure that is given.", "Another order, which lay 15.3 meV per U above parallel spins in the rougher runs, has no final run on this state's structure. So their lead may be smaller.", "The list is from before parallel spins gained 254 meV per U, so its differences hold much of that gain, and aren't couplings of the spins.", "It is a half-metal, with its gap in the minority spin. DFT can miss strong correlation in the 5f bands of uranium, so the real states at the Fermi level may be quite different.", "Spin–orbit coupling takes the ground state's density of states at the Fermi level from 0.49 to 0.59 per eV per atom."]}}